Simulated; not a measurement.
{"formula": "InSb", "space_group": "P6_3mc", "property": "phonon-limited carrier mobility", "of": {"carriers": "electrons"}, "method": {"name": "An attempt at the Boltzmann equation with all phonons and electron–phonon matrix elements in PBEsol at the structure given", "program": "ABINIT 10.8.3"}, "notes": ["The remaining notes are on the crystal's structure and ground state.", "A real form can lie above another if it is made at high pressure or temperature. DFT can also misrank two forms, as r²SCAN puts rutile above anatase, and hcp Co above bcc.", "With spin–orbit coupling a gap in r²SCAN+rVV10 is usually too narrow, so it needn't be nearer the real one than the gap without."], "caution": "Some of these results are doubtful; see the notes after them.", "values": {"drift_mobility_300K_cm2_per_V_s": null}, "structure": {"cell": {"a": 4.598, "c": 7.575}, "sites": [["In", "2b", "1/3", "2/3", 0], ["Sb", "2b", "1/3", "2/3", 0.3738]], "relaxed_in": "r²SCAN+rVV10", "starting_structure": "a calculated one from the Materials Project"}, "ground_state": {"method": "r²SCAN+rVV10", "program": "our DFT code", "energy_above_hull_meV_per_atom": 9, "magnetic_order": "none"}, "notes_on_the_results": {"notes": ["No value is given, since we calculate the scattering in PBEsol, in which this crystal's valence and conduction bands overlap or lie under 0.1 eV apart, or else meet once spin–orbit coupling is added.", "The remaining notes are on the crystal's structure and ground state.", "The crystal lies 9 meV per atom above another structure of this formula, a measured one (COD 1538815) in space group F-43m.", "In r²SCAN+rVV10, a gap as narrow as this crystal's is often half the real one, or less."], "on_the_method": {"known_error": "It leaves out defects, dopants, polarons and two-phonon scattering, and our tests, in which ten mobilities came out 0.7 to 3.2 times those measured, had no run that failed a check, as this one did."}}, "run_times": {"this_property": ["ABINIT, PBEsol search for band valleys with its ground state (4 atoms): 55 s on 32 vCPUs (Intel Xeon)."]}}